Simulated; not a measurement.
{"title": "The residual resistivity of RuAl (CsCl type) with Al on sites of Ru, 6.1 for each 100 of all its sites, which is 12% of its Ru sites", "composition, at.%": {"Ru": 43.9, "Al": 56.1}, "the perfect crystal": "RuAl (CsCl type), Pm-3m (221)", "series": ["The residual resistivity of RuAl (CsCl type) with Al on sites of Ru", "The residual resistivity of RuAl (CsCl type) with defects, about 6 for each 100 of all the crystal's sites", "The residual resistivity of aluminides with Al on sites of the other element, about 6 for each 100 of all the crystal's sites"], "method": "The Kubo–Greenwood formula, summed by our own script on the levels and velocities of plane-wave PAW DFT in VASP 6.6.1, in r²SCAN, PBEsol and LDA, all on structures that PBEsol relaxed at 400 eV on 2×2×2 k-points. Each method has one self-consistent run on each cell, on 8 other inequivalent k-points, at 400 eV, with a Gaussian smearing of 0.1 eV and the PBE PAW datasets Al and Ru. The runs have no spin, and no moments were tried. A periodic cell conducts perfectly by itself, so each one's conductivity, as a mean over directions, was summed with an added scattering rate η of 0.1 to 0.5 eV (a Lorentzian's half width), and fitted to 1/(ρ + aη) + cη. The result is the cells' mean ρ, and the extrapolation is our own. The atoms are at rest, so it leaves out phonons, as well as grain boundaries, surfaces, spin–orbit coupling and localisation beyond the cell.", "structures found by": "Three supercells of different shapes each had 106 Ru and 106 Al sites. In each, 13 random Ru atoms were replaced by Al. Each cell was shaken and relaxed on the learned potential PET-MAD, and PBEsol then relaxed its atoms and its cell. The disorder is frozen in, and wasn't annealed. We didn't calculate whether the crystal would hold so much, or would hold it in this form, so a real film may instead have other defects, clusters or a second phase.", "our tests": "We compared about 680 of our results with about 3 defects for each 100 sites, in PBEsol, with the dilute limit by another method and program, which they needn't match exactly. In hosts with ample carriers, about 530 defects with no spin gave a median of 0.99 times that limit, with four fifths between 0.78 and 1.22 times, and all between 0.3 and 2.5. Another 70 weak scatterers, whose limit is under 5 µΩ·cm, gave 0.8 to 2.3 times, and 34 that were run with spin 0.2 to 1.9. In semimetals and other hosts with few carriers, 46 gave 0.1 to 3.3 times. That leaves out the cases that we call unresolved and ten whose guests lay in another place, and no larger amount was compared. The functionals share these errors, so their spread is no bound on them.", "lab check": "This method narrowly passed its lab check on crystals. r²SCAN (or PBEsol, for three with moments) was off by a factor of 1.32 on average, where our limit for passing is 1.35, against the measured residual resistivities of 21 crystals with 2 to 26% of vacancies or solutes. It gave 0.6 to 1.3 times the measured value, but 3.5 times for one nitride whose perfect crystal is unstable. It put in the right order all ten pairs that differ only in amount, and whose measured values differ by over 20%. None had interstitials or exchanged atoms, and none was of NiAl, TiN, Ru, Mo, Rh or Ir.", "results": {"r²SCAN": {"the residual resistivity, in µΩ·cm": 57.0, "the same from each cell alone, µΩ·cm": [54.5, 62.9, 53.8], "the same from η of 0.2 to 0.6 eV, µΩ·cm": 60.3, "the same for the perfect crystal, which should give zero, µΩ·cm": 0.2, "states at the Fermi level, per eV and atom": 0.51, "the perfect crystal's states there": 0.78}, "PBEsol": {"the residual resistivity, in µΩ·cm": 57.2, "the same from each cell alone, µΩ·cm": [54.1, 62.1, 55.5], "the same from η of 0.2 to 0.6 eV, µΩ·cm": 60.4, "the same for the perfect crystal, which should give zero, µΩ·cm": 0.2, "states at the Fermi level, per eV and atom": 0.55, "the perfect crystal's states there": 0.81}, "LDA": {"the residual resistivity, in µΩ·cm": 57.0, "the same from each cell alone, µΩ·cm": [53.8, 61.9, 55.4], "the same from η of 0.2 to 0.6 eV, µΩ·cm": 60.2, "the same for the perfect crystal, which should give zero, µΩ·cm": 0.2, "states at the Fermi level, per eV and atom": 0.55, "the perfect crystal's states there": 0.81}}, "the methods' range, as % of their mean": 0, "the resistivity over the number of defects for each 100 of all the sites, µΩ·cm": {"r²SCAN": 9.3, "PBEsol": 9.3, "LDA": 9.3}, "the relaxed cells, in PBEsol": {"density, g/cm³": 7.36, "the perfect crystal's density, g/cm³": 8.06, "swelling over the perfect crystal with as many sites, % by volume (unsure by 0.5 points or more)": 1.8, "the largest principal strain of any cell against the perfect crystal, at equal volumes, % (unsure by up to 2 points)": 0.7, "rms move of the atoms from their sites, Å": 0.13, "shortest and typical distance from an atom of the first element to the nearest of the second, Å": {"Ru–Ru": [2.86, 2.97], "Ru–Al": [2.41, 2.5], "Al–Al": [2.57, 2.71]}}, "the first cell": {"vectors, Å": [[0.015, -12.018, 6.0], [2.979, -6.016, -12.007], [14.873, 2.989, 3.006]], "atoms, Å": [["Al", 4.46, -10.51, -7.46], ["Al", 4.42, -16.66, -4.42], ["Al", 4.44, -13.44, -4.46], ["Al", 4.41, -13.43, -1.65], ["Al", 4.45, -10.49, -4.5], ["Al", 4.55, -10.62, -1.64], ["Al", 4.48, -10.64, 1.53], ["Al", 4.52, -10.73, 4.55], ["Al", 4.33, -7.64, -7.59], ["Al", 4.34, -7.62, -4.42], ["Al", 4.58, -7.5, -1.64], ["Al", 3.0, -9.14, -0.18], ["Al", 4.43, -7.48, 1.58], ["Al", 4.5, -7.29, 4.58], ["Al", 4.37, -4.52, -7.62], ["Al", 4.38, -4.52, -4.42], ["Al", 4.6, -4.39, -1.65], ["Al", 3.01, -5.81, -0.1], ["Al", 4.53, -4.45, 1.61], ["Al", 7.48, -10.51, -7.49], ["Al", 4.44, -13.41, 1.61], ["Al", 4.48, -1.53, -1.48], ["Al", 4.46, -1.54, 1.53], ["Al", 7.51, -16.64, -4.4], ["Al", 5.94, -15.11, -6.01], ["Al", 7.45, -13.52, -4.49], ["Al", 7.47, -13.52, -1.56], ["Al", 7.39, -10.42, -4.6], ["Al", 7.33, -10.44, -1.44], ["Al", 7.43, -10.52, 1.27], ["Al", 7.39, -10.48, 4.77], ["Al", 7.57, -7.64, -7.61], ["Al", 7.58, -7.61, -4.4], ["Al", 7.43, -7.51, -1.52], ["Al", 7.48, -7.45, 1.4], ["Al", 6.01, -9.01, 3.04], ["Al", 7.51, -7.44, 4.61], ["Al", 10.5, -13.61, -4.58], ["Al", 7.56, -4.51, -7.61], ["Al", 5.93, -6.24, -6.05], ["Al", 7.49, -4.68, -4.53], ["Al", 7.33, -4.64, -1.43], ["Al", 7.47, -4.53, 1.46], ["Al", 7.47, -4.51, 4.51], ["Al", 5.89, -2.88, -5.99], ["Al", 7.52, -13.33, 1.42], ["Al", 7.33, -1.53, -1.39], ["Al", 7.48, -1.54, 1.47], ["Al", 10.46, -7.55, -7.52], ["Al", 7.46, 1.49, 1.52], ["Al", 10.49, -13.67, -1.46], ["Al", 10.54, -10.41, -4.6], ["Al", 9.03, -11.91, -3.02], ["Al", 10.54, -10.4, -1.41], ["Al", 10.44, -10.42, 1.4], ["Al", 8.97, -11.84, 3.14], ["Al", 10.52, -10.38, 4.61], ["Al", 10.41, -7.55, -4.49], ["Al", 10.42, -7.53, -1.5], ["Al", 10.39, -7.53, 1.52], ["Al", 10.42, -7.5, 4.48], ["Al", 13.34, -13.42, -4.57], ["Al", 10.44, -4.54, -7.51], ["Al", 10.46, -4.63, -4.61], ["Al", 10.52, -4.62, -1.42], ["Al", 10.41, -4.53, 1.5], ["Al", 10.45, -4.53, 4.47], ["Al", 10.44, -1.52, -4.63], ["Al", 8.96, -3.18, -2.95], ["Al", 10.52, -1.55, -1.38], ["Al", 10.4, -1.53, 1.48], ["Al", 13.45, -7.51, -7.54], ["Al", 10.35, 1.4, 1.43], ["Al", 13.31, -13.44, -1.43], ["Al", 13.4, -10.55, -4.45], ["Al", 13.38, -10.58, -1.51], ["Al", 13.3, -10.64, 1.44], ["Al", 13.27, -10.61, 4.53], ["Al", 13.41, -7.53, -4.47], ["Al", 13.39, -7.5, -1.51], ["Al", 13.38, -7.45, 1.48], ["Al", 13.25, -7.5, 4.5], ["Al", 13.43, -7.53, 7.53], ["Al", 13.34, -4.63, -7.42], ["Al", 13.38, -4.53, -4.47], ["Al", 13.37, -4.51, -1.53], ["Al", 13.43, -4.49, 1.51], ["Al", 13.35, -4.43, 4.38], ["Al", 16.29, -10.47, -4.35], ["Al", 13.34, -1.49, -4.46], ["Al", 13.34, -1.51, -1.55], ["Al", 13.37, -1.56, 1.41], ["Al", 13.3, -1.6, 4.59], ["Al", 13.4, 1.49, 1.32], ["Al", 16.3, -4.53, -7.3], ["Al", 14.82, -15.04, -2.99], ["Al", 16.44, -13.49, -1.44], ["Al", 16.37, -10.56, -1.5], ["Al", 16.45, -10.62, 1.41], ["Al", 1.63, -13.58, 1.54], ["Al", 16.34, -7.56, -4.46], ["Al", 16.35, -7.52, -1.49], ["Al", 1.41, -10.56, -1.68], ["Al", 14.87, -9.1, 3.03], ["Al", 1.64, -10.5, 1.67], ["Al", 1.44, -10.73, 4.52], ["Al", 16.33, -4.52, -4.46], ["Al", 16.37, -4.5, -1.49], ["Al", 1.36, -7.48, -1.61], ["Al", 1.55, -7.45, 1.55], ["Al", 14.82, -5.93, 6.04], ["Al", 4.49, -13.34, -7.46], ["Al", 16.37, -1.5, -4.48], ["Al", 1.52, -4.49, -4.56], ["Al", 1.44, -4.45, -1.73], ["Al", 1.49, -4.53, 1.72], ["Al", 1.54, -1.49, -1.56], ["Al", 14.86, -0.03, 3.07], ["Al", 4.53, -7.5, -10.39], ["Ru", 14.84, -3.12, 6.0], ["Ru", 14.74, 2.82, 3.0], ["Ru", 3.15, -15.08, -6.1], ["Ru", 3.03, -15.03, -3.06], ["Ru", 2.98, -12.02, -5.99], ["Ru", 2.94, -11.99, -3.02], ["Ru", 2.87, -11.91, -0.02], ["Ru", 3.02, -11.99, 3.05], ["Ru", 2.92, -9.07, -9.05], ["Ru", 2.95, -9.02, -5.99], ["Ru", 2.96, -9.02, -2.87], ["Ru", 3.07, -9.01, 3.27], ["Ru", 2.93, -6.06, -9.0], ["Ru", 3.08, -6.01, -6.0], ["Ru", 2.99, -6.01, -2.9], ["Ru", 3.01, -6.03, 3.0], ["Ru", 3.16, -2.96, -6.03], ["Ru", 3.04, -2.98, -3.0], ["Ru", 2.83, -3.15, 0.0], ["Ru", 2.93, -0.02, 0.07], ["Ru", 5.99, -15.04, -3.03], ["Ru", 5.97, -12.0, -5.95], ["Ru", 6.07, -12.03, -3.03], ["Ru", 5.91, -12.1, -0.04], ["Ru", 6.18, -11.93, 2.99], ["Ru", 5.96, -9.05, -8.98], ["Ru", 5.94, -8.87, -6.01], ["Ru", 5.97, -9.02, -3.01], ["Ru", 5.74, -9.0, 0.08], ["Ru", 5.78, -8.99, 5.96], ["Ru", 5.97, -6.03, -8.84], ["Ru", 5.97, -6.01, -3.15], ["Ru", 5.78, -6.04, 0.0], ["Ru", 6.0, -6.08, 2.99], ["Ru", 6.16, -2.97, -3.19], ["Ru", 5.91, -3.04, -0.01], ["Ru", 6.04, -3.04, 2.98], ["Ru", 5.92, -0.03, 0.04], ["Ru", 8.98, -14.97, -3.02], ["Ru", 8.97, -12.01, -5.88], ["Ru", 8.95, -12.03, -0.16], ["Ru", 8.96, -9.02, -6.01], ["Ru", 8.96, -9.17, -2.98], ["Ru", 8.89, -9.01, -0.02], ["Ru", 8.76, -9.16, 3.0], ["Ru", 8.95, -9.01, 6.0], ["Ru", 9.0, -6.06, -9.01], ["Ru", 8.86, -6.05, -6.03], ["Ru", 8.96, -5.95, -2.98], ["Ru", 8.93, -6.02, -0.03], ["Ru", 8.93, -6.04, 2.99], ["Ru", 8.78, -3.02, -5.93], ["Ru", 8.92, -3.05, -0.14], ["Ru", 8.96, -3.03, 2.99], ["Ru", 8.94, -0.04, -0.11], ["Ru", 12.05, -15.05, -3.01], ["Ru", 11.94, -11.98, -6.01], ["Ru", 11.78, -12.04, -3.0], ["Ru", 11.85, -12.03, -0.01], ["Ru", 11.71, -12.01, 2.99], ["Ru", 11.98, -8.99, -6.04], ["Ru", 11.93, -9.02, -3.0], ["Ru", 11.96, -8.97, 0.02], ["Ru", 11.98, -9.03, 2.98], ["Ru", 11.91, -8.96, 6.1], ["Ru", 11.95, -6.04, -9.02], ["Ru", 11.91, -6.09, -6.0], ["Ru", 11.89, -6.03, -3.02], ["Ru", 11.92, -6.04, 0.03], ["Ru", 11.96, -6.01, 2.99], ["Ru", 12.03, -5.97, 6.04], ["Ru", 11.91, -3.06, -5.99], ["Ru", 11.75, -3.03, -3.03], ["Ru", 11.91, -3.06, 0.01], ["Ru", 11.93, -2.97, 2.96], ["Ru", 11.9, -0.02, 0.03], ["Ru", 12.06, 0.1, 3.0], ["Ru", 14.91, -12.15, -2.99], ["Ru", 14.88, -12.05, 0.0], ["Ru", 14.89, -11.9, 3.0], ["Ru", 14.86, -9.07, -5.97], ["Ru", 14.85, -9.03, -2.94], ["Ru", 14.82, -9.08, 0.05], ["Ru", 14.86, -8.99, 5.87], ["Ru", 14.86, -6.05, -5.96], ["Ru", 14.88, -6.01, -2.98], ["Ru", 14.84, -6.01, 0.0], ["Ru", 15.06, -6.09, 3.14], ["Ru", 14.81, -2.99, -6.03], ["Ru", 14.86, -2.98, -3.01], ["Ru", 14.85, -2.99, -0.05], ["Ru", 15.02, -2.89, 3.01], ["Ru", 14.88, 0.03, -0.05]]}, "run_times": ["relaxations with the learned potential PET-MAD, and not DFT, 4 runs (212 atoms): 30 to 35 s each on 4 vCPUs (AMD EPYC).", "PBEsol relaxation, in VASP, 4 runs (212 atoms): 563 to 2,526 s each on 32 vCPUs (AMD EPYC).", "r²SCAN single point with optical matrix elements, in VASP, 6 runs (212 atoms): 1,900 to 3,829 s each on 32 vCPUs (AMD EPYC, Intel Xeon).", "PBEsol single point with optical matrix elements, in VASP, 6 runs (212 atoms): 965 to 2,559 s each on 32 vCPUs (AMD EPYC, Intel Xeon).", "LDA single point with optical matrix elements, in VASP, 6 runs (212 atoms): 1,335 to 2,063 s each on 32 vCPUs (AMD EPYC, Intel Xeon)."]}